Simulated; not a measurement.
{"material": "ZrO2 with Y on 12.5% of the cation sites and compensating vacancies on 3.12% of the O sites, with the dopants filling adjacent cation planes in turn, normal to the polar phase's a axis, stress-free", "series": ["ZrO2 with 4 Y on cation sites and 2 anion vacancies, in a cell of 32 formula units, stress-free: the dopants' arrangement changes", "ZrO2 with 4 X on cation sites and 2 anion vacancies, in a cell of 32 formula units, with the dopants filling adjacent cation planes in turn, normal to the polar phase's a axis, stress-free: the element X changes"], "method": "Plane-wave PAW DFT in our DFT code, with static nuclei, in a neutral periodic cell of 32 formula units, Zr28Y4O62. Structures were searched with the learned potential PET-MAD, which also proposed the steps, and relaxed on r²SCAN+rVV10's forces at the k-point (¼, ¼, ¼). Values in r²SCAN, PBEsol and LDA are each relaxed again in that functional, on its own lattice, and HSE06's are single points on the r²SCAN+rVV10 structures. Energies, gaps and charges are taken on four k-points that include Γ, after a search for lower electronic states, which also tries spin in the main method, and in the others if the gap is narrow. A gap is between the last filled and the first empty level there, a defect's included. The smooth cutoff is centred at 570 eV, or 510 eV in HSE06. The cell's edges are free and its angles held, but for the monoclinic phase's own. The polar phase's long axis is a, its polar and spacer layers alternate along b, and its polar axis is c. Space groups are those of the pure oxides. Each phase was tested for a plateau by relaxing its atoms further, towards 0.001 eV/Å, and then its cell if they moved, and any fall of over 0.5 meV per formula unit was kept. Coordinations are Hoppe's effective ones, with their weighted bond lengths. PET-MAD tried each compensating vacancy or guest anion on each site in turn, separately in each stress-free phase. With several such vacancies that reaches only a few of their arrangements, so a phase's lowest one may lie several to tens of meV per formula unit under the one that is given. The search for the tetragonal phase leans against forms in which Hf and Zr lose their eighth bond, and of two searches for a sevenfold phase, one that keeps it whole is preferred to one that half collapses. Two cells' levels are lined up by the mean electrostatic potential at their O atoms. There is no vibrational, surface or interface energy.", "known_errors": ["The checks against measurements give mean differences, for r²SCAN+rVV10 unless another method is named. Our marks were set beforehand. A value's is in brackets, and changes between compositions or stresses have to be within 50% of their size, with 80% going the right way.", "The polar phase's lattice constants, against measured ones of HfO2 with Ce, Y or Zr and of ZrO2: 0.6% off on 16 values (mark 1%). This met our marks.", "The HSE06 gap, against a film of Hf0.5Zr0.5O2: 6% too high on 1 value (mark 10%). This met our marks.", "The tetragonal phase's energy over the monoclinic's at 0 K, against the heats of that change in hot HfO2 and ZrO2: 28% too high on 2 values (mark 30%); the change is 98% off. This missed our marks.", "Whether the dopants with which one lab found a high remanent polarisation (Y, La, Sr, Ba, Nd, Sm and Er) favour polar over monoclinic HfO2, at 6.25%, more than those with a low one (Al, Ga, In, Mg, Co and Ni): 42 of 42 pairs go the right way. This met our marks. The order within either group wasn't tested.", "Which way HfO2's phases move with more Y, Sr, Ba, Mg or Ce, against experiment: 5 of 6 go the right way. This met our marks. The wrong one is Mg's.", "Other dopants weren't checked, nor the effects of vacancies or strain.", "VASP's r²SCAN+rVV10 differs by 6% on 23 energies (of 36 meV per formula unit on average).", "In undoped crystals, on 33 energies (of 47 meV per formula unit on average), the differences from the RPA are 6% for r²SCAN+rVV10, 33% for r²SCAN, 13% for PBEsol, 35% for LDA and 50% for HSE06.", "A doped cell's stress-free phases are searched twice, the second time harder. So a lower form may remain.", "Another quasi-random arrangement of the dopants changed 84 energies between phases by 24% on average, and 28 meV per formula unit at most."], "doubts": ["Some of these results are doubtful; see the notes after them."], "energy_over_the_polar_phase_meV_per_formula_unit": {"monoclinic (P2₁/c)": {"r²SCAN+rVV10": -11.0, "r²SCAN": -28.4, "PBEsol": -29.6, "LDA": -10.8, "HSE06": -41.4, "methods_agree_on_the_sign": "yes"}, "antipolar orthorhombic (Pbca)": {"r²SCAN+rVV10": -4.4, "r²SCAN": -3.4, "PBEsol": -2.9, "LDA": 0.7, "HSE06": -1.5, "methods_agree_on_the_sign": "too close to tell"}, "tetragonal (P4₂/nmc)": {"r²SCAN+rVV10": -39.8, "r²SCAN": -34.7, "PBEsol": -37.5, "LDA": -51.5, "HSE06": -34.5, "methods_agree_on_the_sign": "yes"}}, "lowest_of_these": {"r²SCAN+rVV10": "tetragonal", "r²SCAN": "tetragonal", "PBEsol": "tetragonal", "LDA": "tetragonal", "HSE06": "monoclinic"}, "changes": {"from": "ZrO2 with Y on 12.5% of the cation sites and compensating vacancies on 3.12% of the O sites, stress-free", "the polar phase's own energy, in meV per formula unit": {"r²SCAN+rVV10": -20.8, "r²SCAN": -17.2, "PBEsol": -17.6, "LDA": -24.7, "HSE06": -16.8, "methods_agree_on_the_sign": "yes"}, "the monoclinic (P2₁/c) phase's energy over the polar phase's, in meV per formula unit": {"r²SCAN+rVV10": 18.4, "r²SCAN": 14.1, "PBEsol": 13.4, "LDA": 20.4, "HSE06": 12.8, "methods_agree_on_the_sign": "yes", "note": "In the other case a lower cell wasn't counted."}, "the antipolar orthorhombic (Pbca) phase's energy over the polar phase's, in meV per formula unit": {"r²SCAN+rVV10": 14.2, "r²SCAN": 11.7, "PBEsol": 12.1, "LDA": 21.4, "HSE06": 11.8, "methods_agree_on_the_sign": "yes", "note": "In the other case a lower cell wasn't counted."}, "the tetragonal (P4₂/nmc) phase's energy over the polar phase's, in meV per formula unit": {"r²SCAN+rVV10": 13.9, "r²SCAN": 8.9, "PBEsol": 11.5, "LDA": 22.0, "HSE06": 8.0, "methods_agree_on_the_sign": "yes", "note": "In the other case a lower cell wasn't counted."}, "the polar phase's gap, in eV": {"r²SCAN+rVV10": 0.37, "r²SCAN": 0.33, "PBEsol": 0.28, "LDA": 0.3, "HSE06": 0.38, "methods_agree_on_the_sign": "yes", "note": "In the other case a lower cell wasn't counted."}, "the polar phase's last filled and first empty levels, in eV": {"HSE06": [-0.01, 0.37]}}, "phases": {"polar orthorhombic (Pca2₁)": {"search": "PET-MAD relaxed 235 starts, of which 185 kept this phase, and r²SCAN+rVV10 refined 18.", "r²SCAN+rVV10": {"a_b_c_A": [5.258, 5.114, 5.119], "volume_per_cation_site_A3": 34.41, "by_element": {"Y": {"coordination": 6.7, "bond_A": 2.286, "bader_charge_e": 2.25}, "Zr": {"coordination": 6.6, "bond_A": 2.143, "bader_charge_e": 2.69}, "O": {"coordination": 3.4, "bond_A": 2.156, "bader_charge_e": -1.36}}, "mean_anion_shifts_from_fluorite_A": {"tetragonal_along_a": 0.288, "polar_along_c": 0.215, "antipolar_along_c": 0.205}, "rms_shift_from_the_pure_phase_A": 0.28}, "r²SCAN": {"a_b_c_A": [5.275, 5.125, 5.132]}, "PBEsol": {"a_b_c_A": [5.241, 5.103, 5.107]}, "LDA": {"a_b_c_A": [5.19, 5.068, 5.068]}, "gap_eV": {"r²SCAN+rVV10": 4.24, "r²SCAN": 4.26, "PBEsol": 3.74, "LDA": 3.74, "HSE06": 5.34}, "lowest_sites_found": [{"what": "anion vacancy", "bonded_sites": ["Y", "Zr", "Zr"], "nearest_dopant_A": 2.1, "nearest_vacancy_A": 2.7}, {"what": "anion vacancy", "bonded_sites": ["Y", "Zr", "Zr"], "nearest_dopant_A": 2.0, "nearest_vacancy_A": 2.7}]}, "monoclinic (P2₁/c)": {"search": "PET-MAD relaxed 171 starts, of which 171 kept this phase, and r²SCAN+rVV10 refined 18.", "r²SCAN+rVV10": {"a_b_c_A": [5.34, 5.185, 5.228], "angles_deg": [90.0, 90.0, 98.8], "volume_per_cation_site_A3": 35.76, "by_element": {"Y": {"coordination": 6.3, "bond_A": 2.255, "bader_charge_e": 2.23}, "Zr": {"coordination": 6.5, "bond_A": 2.137, "bader_charge_e": 2.67}, "O": {"coordination": 3.4, "bond_A": 2.148, "bader_charge_e": -1.35}}}, "r²SCAN": {"a_b_c_A": [5.365, 5.203, 5.232], "angles_deg": [90.0, 90.0, 99.0]}, "PBEsol": {"a_b_c_A": [5.333, 5.178, 5.216], "angles_deg": [90.0, 90.0, 99.2]}, "LDA": {"a_b_c_A": [5.282, 5.137, 5.182], "angles_deg": [90.0, 90.0, 99.1]}, "gap_eV": {"r²SCAN+rVV10": 4.06, "r²SCAN": 4.14, "PBEsol": 3.64, "LDA": 3.59, "HSE06": 5.17}, "last_filled_and_first_empty_levels'_shifts_from_the_polar_phase_eV": {"HSE06": [-0.06, -0.24]}, "lowest_sites_found": [{"what": "anion vacancy", "bonded_sites": ["Zr", "Zr", "Zr"], "nearest_dopant_A": 4.3, "nearest_vacancy_A": 5.7}, {"what": "anion vacancy", "bonded_sites": ["Y", "Y", "Zr"], "nearest_dopant_A": 2.0, "nearest_vacancy_A": 5.7}]}, "antipolar orthorhombic (Pbca)": {"search": "PET-MAD relaxed 171 starts, of which 169 kept this phase, and r²SCAN+rVV10 refined 7.", "r²SCAN+rVV10": {"a_b_c_A": [5.264, 5.094, 5.128], "volume_per_cation_site_A3": 34.37, "by_element": {"Y": {"coordination": 6.4, "bond_A": 2.272, "bader_charge_e": 2.24}, "Zr": {"coordination": 6.6, "bond_A": 2.143, "bader_charge_e": 2.68}, "O": {"coordination": 3.4, "bond_A": 2.152, "bader_charge_e": -1.36}}}, "r²SCAN": {"a_b_c_A": [5.275, 5.106, 5.142]}, "PBEsol": {"a_b_c_A": [5.251, 5.082, 5.115]}, "LDA": {"a_b_c_A": [5.209, 5.047, 5.075]}, "gap_eV": {"r²SCAN+rVV10": 4.15, "r²SCAN": 4.17, "PBEsol": 3.67, "LDA": 3.67, "HSE06": 5.25}, "last_filled_and_first_empty_levels'_shifts_from_the_polar_phase_eV": {"HSE06": [-0.06, -0.16]}, "lowest_sites_found": [{"what": "anion vacancy", "bonded_sites": ["Y", "Zr", "Zr"], "nearest_dopant_A": 2.1, "nearest_vacancy_A": 3.0}, {"what": "anion vacancy", "bonded_sites": ["Zr", "Zr", "Zr"], "nearest_dopant_A": 3.7, "nearest_vacancy_A": 3.0}]}, "tetragonal (P4₂/nmc)": {"search": "PET-MAD relaxed 171 starts, of which 170 kept this phase, and r²SCAN+rVV10 refined 16.", "r²SCAN+rVV10": {"a_b_c_A": [5.14, 5.112, 5.174], "volume_per_cation_site_A3": 33.99, "by_element": {"Y": {"coordination": 7.3, "bond_A": 2.316, "bader_charge_e": 2.26}, "Zr": {"coordination": 6.7, "bond_A": 2.153, "bader_charge_e": 2.69}, "O": {"coordination": 3.5, "bond_A": 2.169, "bader_charge_e": -1.36}}, "rms_shift_from_the_pure_phase_A": 0.27, "share_of_Hf_and_Zr_with_eight_bonds_of_those_that_vacancies_allow": 0.71}, "r²SCAN": {"a_b_c_A": [5.151, 5.123, 5.196]}, "PBEsol": {"a_b_c_A": [5.126, 5.099, 5.156]}, "LDA": {"a_b_c_A": [5.088, 5.078, 5.077]}, "gap_eV": {"r²SCAN+rVV10": 4.45, "r²SCAN": 4.43, "PBEsol": 3.93, "LDA": 3.94, "HSE06": 5.57}, "last_filled_and_first_empty_levels'_shifts_from_the_polar_phase_eV": {"HSE06": [-0.06, 0.17]}, "lowest_sites_found": [{"what": "anion vacancy", "bonded_sites": ["Y", "Zr", "Zr", "Zr"], "nearest_dopant_A": 2.4, "nearest_vacancy_A": 5.3}, {"what": "anion vacancy", "bonded_sites": ["Y", "Zr", "Zr", "Zr"], "nearest_dopant_A": 2.1, "nearest_vacancy_A": 5.3}]}, "non-polar orthorhombic (Pbcn)": {"search": "PET-MAD relaxed 387 starts, of which 0 kept this phase, and r²SCAN+rVV10 refined 2.", "not_found": "In r²SCAN+rVV10 it relaxed to a structure nearer to the tetragonal phase. It ended 0.14 Å rms from the pure tetragonal phase, with 0 atoms over 0.7 Å from its sites, and 7% of the way to the monoclinic phase. That end lies at +7.3 meV per formula unit from the polar phase."}}, "r²SCAN+rVV10_structure_of_the_polar_phase": {"cell_A": [[10.515, 0.0, 0.0], [0.0, 10.229, 0.0], [0.0, 0.0, 10.238]], "fractional_positions": {"Y": "0.9951 0.0040 0.9962; 0.0066 0.0104 0.4957; 0.9885 0.2485 0.2535; 0.0016 0.7466 0.7411", "Zr": "0.9870 0.2409 0.7531; 0.0113 0.5071 0.9998; 0.0173 0.5046 0.5112; 0.9883 0.7337 0.2476; 0.2437 0.0153 0.2520; 0.2370 0.0061 0.7434; 0.2615 0.2328 0.9976; 0.2658 0.2405 0.4982; 0.2327 0.5097 0.2532; 0.2415 0.4953 0.7604; 0.2626 0.7393 0.9904; 0.2705 0.7390 0.5237; 0.5124 0.0085 0.9949; 0.5217 0.0092 0.4921; 0.4826 0.2473 0.2458; 0.4897 0.2376 0.7481; 0.5119 0.5057 0.0007; 0.5104 0.5052 0.5000; 0.4757 0.7466 0.2469; 0.4984 0.7478 0.7583; 0.7346 0.0182 0.2394; 0.7508 0.9981 0.7472; 0.7623 0.2474 0.0008; 0.7624 0.2472 0.5025; 0.7308 0.5170 0.2498; 0.7396 0.5040 0.7525; 0.7648 0.7417 0.9918; 0.7409 0.7445 0.5120", "O": "0.1388 0.1208 0.1229; 0.1340 0.1410 0.3797; 0.1366 0.1376 0.6291; 0.1182 0.1395 0.8724; 0.0684 0.4291 0.1756; 0.1796 0.4044 0.4234; 0.0708 0.4022 0.6789; 0.1791 0.3981 0.9294; 0.1290 0.6626 0.1279; 0.1062 0.6448 0.3865; 0.1515 0.6204 0.6307; 0.1202 0.6286 0.8814; 0.0758 0.9036 0.2999; 0.1289 0.8748 0.6020; 0.1577 0.8833 0.8898; 0.3862 0.1109 0.1229; 0.3714 0.1115 0.3723; 0.3915 0.1043 0.6209; 0.3639 0.1013 0.8721; 0.3118 0.3420 0.1764; 0.4290 0.3448 0.4227; 0.3215 0.3382 0.6748; 0.4286 0.3395 0.9242; 0.3787 0.6102 0.1266; 0.3573 0.6125 0.3802; 0.3940 0.6141 0.6297; 0.3700 0.6050 0.8765; 0.3090 0.8507 0.1609; 0.4007 0.8621 0.4103; 0.3491 0.8503 0.6775; 0.4205 0.8442 0.9246; 0.6277 0.1489 0.1219; 0.6131 0.1465 0.3724; 0.6388 0.1306 0.6233; 0.6146 0.1371 0.8726; 0.5622 0.4164 0.1786; 0.6806 0.4162 0.4252; 0.5704 0.3986 0.6706; 0.6746 0.4067 0.9245; 0.6312 0.6514 0.1286; 0.5973 0.6482 0.3809; 0.6359 0.6323 0.6337; 0.6165 0.6377 0.8816; 0.5712 0.9071 0.1647; 0.6806 0.9017 0.4004; 0.6008 0.8805 0.6413; 0.6551 0.8924 0.8989; 0.8719 0.1185 0.1241; 0.8535 0.1115 0.3757; 0.8857 0.1201 0.6302; 0.8569 0.1178 0.8721; 0.8105 0.3594 0.1700; 0.9235 0.3533 0.4348; 0.8179 0.3444 0.6792; 0.9295 0.3449 0.9264; 0.8782 0.6124 0.1199; 0.8519 0.6513 0.3686; 0.8798 0.6075 0.6180; 0.8653 0.6086 0.8753; 0.8494 0.8630 0.1481; 0.8560 0.8713 0.6122; 0.8871 0.8639 0.8755"}}, "notes_on_the_results": {"doubts": ["The cell that is listed as the polar phase is strongly distorted, and lies 34% of the way to the tetragonal phase. The other energies count from it."]}, "run_times": ["one phase's search with PET-MAD, and its r²SCAN+rVV10 relaxations in our DFT code, 10 runs (94 atoms): 542 to 5,343 s each on 8 vCPUs (AMD EPYC, AMD EPYC 9755, Intel Xeon).", "tighter r²SCAN+rVV10 relaxations of the phases in our DFT code, 4 runs (94 atoms): 61 to 181 s each on 8 vCPUs (AMD EPYC, Intel Xeon).", "r²SCAN+rVV10 single points in our DFT code, with a search for lower electronic states and Bader charges (94 atoms): 1,583 s on 8 vCPUs (Intel Xeon).", "the phases, bands and saddle relaxed again in r²SCAN, in our DFT code, with steps from PET-MAD (94 atoms): 2,083 s on 8 vCPUs (Intel Xeon).", "tighter r²SCAN relaxations of the phases in our DFT code (94 atoms): 286 s on 8 vCPUs (Intel Xeon).", "r²SCAN single points in our DFT code, with a search for lower electronic states (94 atoms): 512 s on 8 vCPUs (AMD EPYC).", "the phases, bands and saddle relaxed again in PBEsol, in our DFT code, with steps from PET-MAD (94 atoms): 1,386 s on 8 vCPUs (Intel Xeon).", "tighter PBEsol relaxations of the phases in our DFT code (94 atoms): 127 s on 8 vCPUs (AMD EPYC).", "PBEsol single points in our DFT code, with a search for lower electronic states (94 atoms): 147 s on 8 vCPUs (Intel Xeon).", "the phases, bands and saddle relaxed again in LDA, in our DFT code, with steps from PET-MAD (94 atoms): 1,692 s on 8 vCPUs (Intel Xeon).", "tighter LDA relaxations of the phases in our DFT code (94 atoms): 116 s on 8 vCPUs (Intel Xeon).", "LDA single points in our DFT code, with a search for lower electronic states (94 atoms): 119 s on 8 vCPUs (AMD EPYC).", "HSE06 single points in our DFT code, with a search for lower electronic states (94 atoms): 2,390 s on 16 vCPUs (AMD EPYC)."]}